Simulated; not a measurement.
{"formula": "Sc2V4Si3C3", "space_group": "C2/c", "property": "optical response and colour of a metal", "method": {"name": "r²SCAN", "program": "dft", "known_error": "In our tests on 21 metals, its reflectance near 633 nm missed the measured one by 4 percentage points in the median, but by 19 to 28 in copper, TiN and AuAl₂, and in an earlier test by 38 in VN."}, "notes": ["The spectrum is that of independent particles, without local fields or spin–orbit coupling. The free electrons' damping isn't calculated, but taken as 0.1 eV. The transitions between bands are smeared by 0.1 eV, and their lifetimes, which would smooth peaks and dips, are left out.", "A reflectance is a flat surface's at normal incidence, and the colour is that of its mirror reflection in daylight. They and ε are means over polarisations. The film is free-standing and has that mean ε, and the sunlight is AM1.5G. The sphere is far smaller than the wavelength, and a value for a range is a mean over photon energy.", "The lowest plasmon is taken as the first energy at which ε₁ rises through zero with an ε₂ under 2, or under 5 if that zero is sharp. The strongest peak of energy loss can lie far higher. Over 8 eV ε₁ often grazes zero, so the plasmon can be many eV wide, and another zero could have counted. Its energy hasn't been tested against measurement."], "structure": {"cell": {"a": 8.998, "b": 5.182, "c": 13.071, "beta": 104.02}, "sites": [["Sc", "8f", 0.0395, 0.0802, 0.8856], ["V", "8f", 0.112, 0.4061, 0.0813], ["V", "8f", 0.2263, 0.422, 0.4186], ["Si", "4e", 0, 0.4303, 0.25], ["Si", "8f", 0.2418, 0.1544, 0.2516], ["C", "4c", 0.25, 0.25, 0], ["C", "8f", 0.0864, 0.2592, 0.4999]], "relaxed_in": "r²SCAN", "starting_structure": "a calculated one from the Open Quantum Materials Database"}, "values": {"unscreened_plasma_energy_of_free_electrons_eV": 2.42, "least_unscreened_plasma_energy_over_polarisations_eV": 1.94, "polarisation_of_plasmon_and_onset": "in the direction in which the crystal conducts best", "lowest_plasmon_eV": 18.59, "interband_onset_eV": null, "reflectance_percent": {"450 nm": 45, "550 nm": 46, "633 nm": 51, "650 nm": 51}, "permittivity_at_633_nm": {"ε1": 0.82, "ε2": 18}, "interband_ε2": {"0.5 eV": 93, "0.75 eV": 57, "1 eV": 38, "1.25 eV": 27, "1.5 eV": 23, "2 eV": 17, "3 eV": 14, "5 eV": 14}, "colour_CIELAB": {"L*": 74, "a*": 2, "b*": 2, "C*": 3}, "sunlight_absorbed_by_an_opaque_piece_percent": 44, "daylight_through_a_10_nm_film_percent": 28, "width_of_hyperbolic_range_eV": 0.0, "absorption_of_a_small_sphere_in_water_um2_per_um3": {"400 to 700 nm": 15, "700 to 1350 nm": 5.7}, "mean_interband_ε2_from_800_to_2500_nm": 43}, "ground_state": {"method": "r²SCAN", "program": "dft", "energy_above_hull_meV_per_atom": 30, "magnetic_order": "none"}, "notes_on_the_results": {"notes": ["The free electrons' plasma energy is 2.42 eV (2.7 at 5° from a, 2.6 along b and 1.9 nearly perpendicular to the ab plane). The plasmon is given for light polarised in the direction in which the crystal conducts best. That polarisation's ε₁ first rises through zero at 1.32 eV, but with an ε₂ of 26 that is too damped to count as a plasmon. The lowest zero that is sharp, or has little loss, is the plasmon at 18.59 eV.", "For light polarised in the direction in which the crystal conducts best, the ε₂ of the transitions between bands is already over 1 at 0.3 eV, the lowest energy that is looked at, so no onset is given. A clear window, in which it stays under 1 just above the plasmon, is looked for only where the plasmon lies under 5 eV.", "At 633 nm, by axis, ε is −1.8 + 16i at 32° from c, 2.1 + 18i at 46° from a and 2.2 + 19i along b. Depending on the polarisation, the reflectance runs from 48 to 54%, a contrast of 6 points.", "The absorption of a small sphere of it in water has no strong, clear peak between 0.5 and 5 eV, but rises to 39 μm² per μm³ by 5 eV. The sphere's plasmon needs ε₁ near −3.5 and a small ε₂.", "From 1.27 eV to 2.09 eV, ε₁ is negative for one polarisation and positive for another, and that is the widest of several such stretches. But to count as hyperbolic it has to be larger in size than ε₂ in both, and no such range is 0.05 eV wide. Within that stretch it comes nearest at 1.52 eV, where ε is −6.6 + 18i nearly perpendicular to the ab plane and 4.2 + 26i at 6° from a."]}, "run_times": {"this_property": ["r²SCAN single point with independent-particle optics (24 atoms, 243 k-points, 253 bands, k·p interpolation between the k-points): 2.9 min on 16 vCPUs (Intel Xeon)."]}}